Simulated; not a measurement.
{"formula": "CoZnSn", "space_group": "P2_1/m", "property": "Bader charges", "method": {"name": "r²SCAN, with Bader's analysis of the density", "program": "our DFT code", "known_error": "In our tests on over 100 crystals, our DFT code's and VASP's mean charges of an element differed by 0.01 e in the median, and by about 0.3 e at most, in perchlorates, where our DFT code's match a calculation with all the electrons."}, "notes": ["A Bader charge is not an oxidation state: in a salt it's usually smaller, and in an alloy it also counts how the atoms share the space.", "Our own script averages the atoms' charges, and gives any maximum of the density on a bond between two like atoms of a non-metal or metalloid to those atoms.", "Electrons between the atoms, as in an electride, count as an atom's unless the density has a maximum there.", "The values leave out spin–orbit coupling.", "The remaining notes are on the crystal's structure and ground state.", "r²SCAN puts the magnetic metals Cr, Fe and Co too low in energy beside many of their compounds, so one that has been made can seem unstable, most of all where that element is among its competing phases. r²SCAN puts grey tin, the reference for Sn, about 0.1 eV per atom too far below white tin, the metal (against the real difference in Mehl et al., arXiv:2010.07168). So a metal's formation energy can be about 0.1 eV too high for each Sn atom, as our fit to measured intermetallics also finds, with a wide scatter. That changes its energy above the hull only where elemental Sn is a competing phase.", "r²SCAN can give a metal moments that are too large, or that the real one lacks, and can choose the wrong order."], "caution": "The crystal's structure or ground state is in some doubt; see the notes after the results.", "structure": {"cell": {"a": 5.114, "b": 3.957, "c": 5.122, "beta": 105.48}, "sites": [["Co", "2e", 0.1062, 0.25, 0.4048], ["Zn", "2e", 0.0952, 0.25, 0.8984], ["Sn", "2e", 0.5853, 0.25, 0.3064]], "relaxed_in": "r²SCAN", "starting_structure": "a calculated one from the Alexandria database"}, "values": {"mean_charges_e": {"Co": -0.25, "Zn": 0.12, "Sn": 0.13}, "mean_basin_volumes_Å3": {"Co": 13.3, "Zn": 14.4, "Sn": 22.2}}, "ground_state": {"method": "r²SCAN", "program": "our DFT code", "energy_above_hull_meV_per_atom": 93, "magnetic_order": "ferromagnetic", "kind_of_order_is_decided_in_this_method": false}, "notes_on_the_results": {"notes": ["The remaining notes are on the crystal's structure and ground state.", "The magnetic order is undecided, since the lowest states are too close to rank with confidence."]}, "run_times": {"this_property": ["Our DFT code, r²SCAN single point with Bader charges (6 atoms, 840 k-points, spin-polarised): 58 s on 16 vCPUs (Intel Xeon)."]}}